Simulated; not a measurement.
{"formula": "Mg3CdO4", "space_group": "Cmmm", "property": "infrared spectrum", "method": {"name": "r²SCAN, from the harmonic vibrations at Γ and the Born charges", "program": "dft", "known_error": "In our tests of r²SCAN on 200 measured infrared and Raman lines of 41 crystals, half of the frequencies were within 1.6% and nine in ten within 7%, soft ones worst, but no intensity was compared with a measurement."}, "notes": ["By symmetry, the optical modes are 2Ag + 2B1g + B2g + B3g, seen in Raman spectra alone; 4B1u + 5B2u + 5B3u, seen in infrared spectra alone; and Au, seen in neither.", "Only a few kinds of bond are examined in naming a mode's motion, so it may also stretch others.", "The lines are at their harmonic, transverse frequencies. Stability away from Γ wasn't calculated. Intensities are areas, averaged over directions and for a mole of the formula as it's written. A relative one has the largest as 100, and is null where symmetry forbids the line. Brackets give the direction of the field that is absorbed. Only the main shares of the kinetic energy are given.", "The remaining notes are on the crystal's structure and ground state.", "The gap in r²SCAN is typically 20 to 30% too narrow, by our tests."], "caution": "Some of these results are doubtful; see the notes after them.", "structure": {"cell": {"a": 6.186, "b": 8.719, "c": 3.07}, "sites": [["Mg", "2a", 0, 0, 0], ["Mg", "4f", 0.25, 0.25, 0.5], ["Cd", "2b", 0.5, 0, 0], ["O", "4h", 0.2282, 0, 0.5], ["O", "4i", 0, 0.2402, 0]], "relaxed_in": "r²SCAN", "starting_structure": "a calculated one from the Alexandria database"}, "values": {"infrared_active_lines": 14, "strongest_line_cm-1": 293, "its_intensity_km_per_mol": 1179, "total_intensity_km_per_mol": 4977, "highest_polar_longitudinal_frequency_cm-1": 660, "lines": [{"frequency_cm-1": 156, "symmetry": "B1u (∥ c)", "relative_intensity": 3, "raman_active": false, "kinetic_energy": "Cd 53%, Mg 27%, O 20%"}, {"frequency_cm-1": 172, "symmetry": "B3u (∥ a)", "relative_intensity": 0, "raman_active": false, "kinetic_energy": "Mg 44%, Cd 41%, O 15%"}, {"frequency_cm-1": 186, "symmetry": "B2u (∥ b)", "relative_intensity": 4, "raman_active": false, "kinetic_energy": "Cd 44%, Mg 39%, O 17%"}, {"frequency_cm-1": 216, "symmetry": "Au", "relative_intensity": null, "raman_active": false, "kinetic_energy": "Mg 100%"}, {"frequency_cm-1": 241, "symmetry": "B1g", "relative_intensity": null, "raman_active": true, "kinetic_energy": "O 100%", "motion": "stretches Mg–O"}, {"frequency_cm-1": 257, "symmetry": "B3u (∥ a)", "relative_intensity": 0, "raman_active": false, "kinetic_energy": "Mg 92%"}, {"frequency_cm-1": 266, "symmetry": "B3g", "relative_intensity": null, "raman_active": true, "kinetic_energy": "O 100%", "motion": "stretches Mg–O"}, {"frequency_cm-1": 268, "symmetry": "B1u (∥ c)", "relative_intensity": 20, "raman_active": false, "kinetic_energy": "Mg 89%"}, {"frequency_cm-1": 290, "symmetry": "B3u (∥ a)", "relative_intensity": 90, "raman_active": false, "kinetic_energy": "O 60%, Mg 39%", "motion": "stretches Mg–O"}, {"frequency_cm-1": 293, "symmetry": "B2u (∥ b)", "relative_intensity": 100, "raman_active": false, "kinetic_energy": "O 52%, Mg 48%", "motion": "stretches Mg–O"}, {"frequency_cm-1": 308, "symmetry": "B1u (∥ c)", "relative_intensity": 72, "raman_active": false, "kinetic_energy": "O 63%, Mg 37%", "motion": "stretches Mg–O"}, {"frequency_cm-1": 349, "symmetry": "B2u (∥ b)", "relative_intensity": 3, "raman_active": false, "kinetic_energy": "Mg 85%"}, {"frequency_cm-1": 362, "symmetry": "B2g", "relative_intensity": null, "raman_active": true, "kinetic_energy": "O 100%"}, {"frequency_cm-1": 385, "symmetry": "Ag", "relative_intensity": null, "raman_active": true, "kinetic_energy": "O 100%"}, {"frequency_cm-1": 430, "symmetry": "B3u (∥ a)", "relative_intensity": 9, "raman_active": false, "kinetic_energy": "O 68%, Mg 21%"}, {"frequency_cm-1": 436, "symmetry": "B1u (∥ c)", "relative_intensity": 43, "raman_active": false, "kinetic_energy": "O 81%, Mg 18%", "motion": "stretches Mg–O"}, {"frequency_cm-1": 455, "symmetry": "B3u (∥ a)", "relative_intensity": 43, "raman_active": false, "kinetic_energy": "Mg 75%, O 24%", "motion": "stretches Mg–O"}, {"frequency_cm-1": 470, "symmetry": "B2u (∥ b)", "relative_intensity": 20, "raman_active": false, "kinetic_energy": "Mg 92%"}, {"frequency_cm-1": 488, "symmetry": "B1g", "relative_intensity": null, "raman_active": true, "kinetic_energy": "O 100%", "motion": "stretches Mg–O"}, {"frequency_cm-1": 528, "symmetry": "B2u (∥ b)", "relative_intensity": 15, "raman_active": false, "kinetic_energy": "O 91%"}, {"frequency_cm-1": 588, "symmetry": "Ag", "relative_intensity": null, "raman_active": true, "kinetic_energy": "O 100%"}]}, "ground_state": {"method": "r²SCAN", "program": "dft", "energy_above_hull_meV_per_atom": 77, "magnetic_order": "none"}, "notes_on_the_results": {"notes": ["The second strongest line, at 290 cm⁻¹, is 90% as strong as the strongest, so a small error could make them change places.", "The Born charges, as means over directions and each element's atoms, are 2.09 for Mg, 2.17 for Cd and −2.11 for O."]}, "run_times": {"this_property": ["r²SCAN DFPT Γ-point phonons, permittivity and Born charges with their ground state (8 atoms, 120 k-points, further k-points of its own for the field's response): 14 s on 16 vCPUs (AMD EPYC)."]}}